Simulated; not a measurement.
{"material": "amorphous SiO₂/largely crystalline HfO₂ with an oxide layer of 75% Mg and 25% Ba", "family": "dipole layers between amorphous silica and largely crystalline hafnia", "design": {"dopant": "Mg", "codopant": "Ba", "share": 25}, "added_cations_1e14_per_cm2": {"Ba": 1.81, "Mg": 5.44}, "method": "Learned potentials made this structure. NEP89 quenched the two films, and PET-MAD relaxed them, and then, with every mass set to 25 u, melted the middle of the stack at 5000 K, held it at 3200 K for 4.5 ps, cooled it to 1400 K in 9 ps and then to 100 K, and relaxed it. r²SCAN at 500 eV (PAW, Γ point, dipole correction) then relaxed it for up to 12 steps, towards 0.12 eV/Å. Atoms tagged 0 stayed where the potentials put them, and those tagged 2 moved as one body. The undoped stacks' and crystalline oxides' values were calculated beforehand in the DFT code, with the same PAW files. A threshold shift is the vacuum step of a blank, which is the same stack with a layer of HfO₂, less this stack's.", "check_against_measurements": "This method missed its check: for six elements, differences between mean shifts were 0.32 V off, where 0.25 was allowed and predicting no change gives 0.44. That supports a large change's direction, and not its size. The other quantities are unchecked. No measured shift was compared for Ba.", "limits": "There is no silicon channel, gate metal or fixed charge, and the layer was put at the interface by hand. The potentials have no explicit long-range electrostatics. PET-MAD's energies favour large dipoles more than r²SCAN's do, so it probably exaggerates differences between layers. The slab's free faces can set its gap. The melt's height is fixed by an assumed volume for each oxide, which the added thickness mostly repeats.", "note": "This is one small glass. Its step scatters from glass to glass by 0.6 to 1.2 V, depending on the layer, so only the mean of many is a prediction. A state's shares are as the DFT code divides it among the atoms, and another division would give other shares.", "zero_of_the_shifts": "The blank only adds HfO₂ to HfO₂, which should shift nothing, yet its vacuum step lies 0.26 ± 0.05 V from that of the stack with no layer, for an unknown cause. So the zero of these shifts is unsure by about that much, and those from the blank were mostly more negative than the measured ones.", "threshold_shift_of_all_cells_V": {"mean": -0.705, "standard_error": 0.079, "cells": 128, "mean_from_the_stack_with_no_layer": -0.441}, "r2SCAN": {"vacuum_step_hafnia_less_silica_eV": 0.423, "slab_gap_eV": 3.409, "highest_filled_state_shares": {"O": 0.95, "Si": 0.0, "Hf": 0.05, "Mg": 0.0, "Ba": 0.0}, "lowest_empty_state_shares": {"O": 0.64, "Si": 0.16, "Hf": 0.07, "Mg": 0.11, "Ba": 0.01}, "threshold_shift_V": -1.7, "largest_force_left_eV_per_angstrom": 0.115, "dopants": {"Ba": {"effective_coordination_number": 5.38, "oxygen_bond_angstrom": 2.739, "share_of_its_oxygens_on_Si": 0.09, "share_of_its_oxygens_on_Hf": 0.91}, "Mg": {"effective_coordination_number": 4.03, "oxygen_bond_angstrom": 1.998, "share_of_its_oxygens_on_Si": 0.71, "share_of_its_oxygens_on_Hf": 0.42}}, "Si_O_Si_bridges": 41, "oxygens_on_one_Si": 14, "O_O_bonds": 0}, "structure_from_the_learned_potentials": {"cell_angstrom": [10.5, 10.5, 29.0], "elements": "O O O O O O Si O Si Si Si O O O O O Si Si Si O O O O O O Si Si Si O O O Si O O O O Si O O O O Si O O O O Si Si O O Si Si O O Si O O O O O Si Si Si Si O O O Si O O O Si O O Hf O O Hf Hf Hf O O O Hf O O O O Hf O O O Hf O O Hf O O O O Hf O Hf O O Hf O O O O O O Hf Hf Hf O Hf Hf O O O Hf Hf O Hf O O O Hf O Hf O O O O O O O O Hf Hf O O Hf O Mg Ba O Mg O Mg O Mg Mg Ba Mg O O O O", "tags": "0100011001001011101011011001110111101000011011110111000011000001101010102222111211211221221221212221112212222111221111111222111212112121212222111111111111111111", "positions_angstrom": [[2.609, 7.785, 8.507], [10.044, 5.84, 11.669], [5.663, 5.964, 8.724], [4.306, 8.141, 6.559], [8.296, 1.01, 6.396], [9.781, 8.6, 10.579], [9.163, 4.415, 11.603], [8.242, 5.737, 7.719], [5.286, 4.387, 8.658], [10.076, 0.151, 12.863], [10.488, 8.053, 6.673], [6.395, 3.799, 7.649], [0.21, 1.452, 13.594], [2.153, 3.563, 5.939], [5.364, 3.842, 10.165], [1.384, 9.804, 9.683], [1.198, 5.833, 11.343], [8.825, 5.439, 6.233], [0.587, 8.322, 9.743], [3.838, 4.085, 7.996], [4.853, 0.786, 10.652], [1.816, 5.545, 12.775], [0.274, 1.742, 6.229], [7.077, 2.221, 11.297], [7.554, 7.978, 12.367], [6.728, 1.001, 6.726], [0.624, 3.317, 6.473], [4.509, 0.493, 12.248], [7.549, 7.146, 9.995], [10.064, 0.636, 11.178], [6.477, 1.127, 8.354], [5.814, 0.193, 9.508], [8.47, 0.141, 13.062], [6.985, 9.804, 10.301], [5.676, 4.087, 12.773], [6.797, 8.0, 7.743], [0.695, 3.479, 9.596], [1.538, 8.068, 6.155], [9.853, 0.628, 8.423], [2.889, 5.972, 6.484], [6.051, 10.086, 6.302], [2.946, 5.556, 13.937], [1.259, 1.969, 9.78], [4.785, 4.361, 5.579], [3.302, 9.893, 12.215], [1.572, 4.641, 10.32], [10.019, 2.808, 14.219], [0.383, 0.597, 9.745], [9.567, 6.902, 5.935], [9.732, 3.602, 10.319], [6.773, 8.204, 10.961], [4.837, 3.174, 13.894], [9.976, 4.324, 5.903], [4.895, 9.647, 8.624], [7.15, 6.618, 8.536], [6.222, 2.207, 5.742], [3.53, 4.079, 14.252], [1.533, 7.312, 10.756], [7.487, 4.775, 5.47], [0.604, 3.731, 8.027], [3.409, 4.463, 6.462], [5.507, 8.925, 7.305], [6.265, 3.812, 6.028], [6.43, 3.636, 11.365], [4.103, 6.486, 13.288], [0.049, 7.833, 8.325], [9.327, 3.604, 12.962], [2.859, 7.511, 6.924], [5.893, 7.872, 14.368], [9.984, 9.557, 6.324], [5.586, 10.15, 13.139], [9.77, 0.587, 6.816], [8.937, 3.619, 21.516], [1.944, 8.87, 21.523], [7.187, 10.284, 22.001], [3.687, 1.224, 23.53], [0.171, 5.027, 19.82], [9.816, 1.964, 17.155], [1.981, 4.163, 19.3], [5.439, 2.371, 23.104], [8.115, 8.582, 15.534], [3.906, 4.763, 19.883], [3.692, 8.915, 23.481], [4.201, 8.536, 13.564], [7.198, 5.358, 19.895], [1.94, 6.148, 21.713], [7.19, 6.475, 23.525], [4.275, 1.89, 13.051], [7.189, 5.034, 22.0], [1.94, 3.62, 21.519], [7.252, 5.969, 17.553], [5.442, 3.617, 21.517], [3.688, 10.283, 22.005], [2.157, 8.688, 17.768], [8.939, 8.868, 21.519], [5.457, 5.719, 18.868], [0.19, 6.474, 23.528], [5.438, 0.896, 21.716], [7.189, 1.225, 23.526], [7.078, 5.54, 15.041], [6.716, 7.398, 16.172], [2.312, 6.186, 15.298], [8.938, 2.372, 23.101], [3.69, 3.666, 23.475], [2.357, 5.597, 17.873], [1.941, 7.619, 23.105], [1.939, 0.898, 21.715], [0.188, 1.226, 23.528], [3.691, 6.473, 23.526], [4.457, 7.462, 19.056], [8.955, 0.36, 17.889], [0.631, 3.762, 14.87], [0.189, 10.285, 22.004], [3.689, 5.034, 22.0], [8.988, 9.502, 19.363], [7.604, 4.812, 11.39], [4.952, 2.526, 19.498], [1.03, 4.952, 16.445], [5.684, 3.727, 18.083], [3.337, 8.708, 15.273], [4.951, 6.048, 16.83], [5.44, 7.62, 23.101], [1.939, 2.371, 23.103], [0.188, 8.916, 23.479], [3.499, 7.459, 17.004], [0.712, 0.886, 16.386], [7.113, 9.936, 19.912], [8.939, 0.895, 21.713], [8.976, 5.641, 18.754], [5.437, 8.868, 21.517], [5.308, 9.417, 19.181], [5.417, 8.731, 17.168], [5.44, 6.146, 21.711], [8.552, 3.718, 17.678], [7.187, 8.917, 23.476], [9.056, 7.678, 18.727], [7.189, 3.668, 23.478], [3.084, 2.445, 19.014], [0.186, 3.667, 23.475], [0.189, 5.035, 22.001], [8.94, 7.62, 23.104], [8.94, 6.147, 21.714], [0.278, 10.077, 19.907], [6.985, 4.101, 16.448], [8.894, 2.49, 15.365], [3.52, 8.554, 10.029], [0.065, 8.87, 16.089], [3.622, 10.114, 19.907], [9.528, 7.846, 12.254], [5.364, 0.908, 18.517], [8.079, 0.68, 11.27], [0.858, 3.355, 17.735], [6.162, 6.083, 13.415], [1.958, 9.141, 19.61], [3.136, 0.821, 16.854], [7.277, 9.347, 13.913], [10.035, 5.99, 16.953], [5.709, 2.927, 15.208], [5.173, 8.052, 11.108], [0.122, 9.201, 13.259]]}, "structure_after_r2SCAN": {"cell_angstrom": [10.5, 10.5, 29.0], "elements": "O O O O O O Si O Si Si Si O O O O O Si Si Si O O O O O O Si Si Si O O O Si O O O O Si O O O O Si O O O O Si Si O O Si Si O O Si O O O O O Si Si Si Si O O O Si O O O Si O O Hf O O Hf Hf Hf O O O Hf O O O O Hf O O O Hf O O Hf O O O O Hf O Hf O O Hf O O O O O O Hf Hf Hf O Hf Hf O O O Hf Hf O Hf O O O Hf O Hf O O O O O O O O Hf Hf O O Hf O Mg Ba O Mg O Mg O Mg Mg Ba Mg O O O O", "tags": "0100011001001011101011011001110111101000011011110111000011000001101010102222111211211221221221212221112212222111221111111222111212112121212222111111111111111111", "positions_angstrom": [[2.609, 7.785, 8.507], [10.053, 5.812, 11.61], [5.663, 5.964, 8.724], [4.306, 8.141, 6.559], [8.296, 1.01, 6.396], [9.791, 8.604, 10.578], [9.179, 4.386, 11.552], [8.242, 5.737, 7.719], [5.286, 4.387, 8.658], [10.152, 0.13, 12.814], [10.488, 8.053, 6.673], [6.395, 3.799, 7.649], [0.306, 1.449, 13.476], [2.153, 3.563, 5.939], [5.367, 3.811, 10.146], [1.398, 9.794, 9.652], [1.203, 5.817, 11.3], [8.825, 5.439, 6.233], [0.593, 8.321, 9.741], [3.838, 4.085, 7.996], [4.849, 0.799, 10.62], [1.834, 5.516, 12.715], [0.274, 1.742, 6.229], [7.088, 2.172, 11.252], [7.575, 7.98, 12.326], [6.728, 1.001, 6.726], [0.624, 3.317, 6.473], [4.513, 0.472, 12.208], [7.579, 7.14, 9.976], [10.1, 0.627, 11.137], [6.477, 1.127, 8.354], [5.819, 0.189, 9.503], [8.547, 0.095, 13.026], [6.991, 9.798, 10.282], [5.711, 4.04, 12.728], [6.797, 8.0, 7.743], [0.721, 3.456, 9.585], [1.538, 8.068, 6.155], [9.853, 0.628, 8.423], [2.889, 5.972, 6.484], [6.051, 10.086, 6.302], [2.983, 5.528, 13.854], [1.306, 1.952, 9.736], [4.785, 4.361, 5.579], [3.332, 9.847, 12.121], [1.594, 4.63, 10.28], [10.097, 2.776, 14.127], [0.41, 0.593, 9.719], [9.567, 6.902, 5.935], [9.751, 3.56, 10.279], [6.792, 8.199, 10.931], [4.866, 3.14, 13.847], [9.976, 4.324, 5.903], [4.895, 9.647, 8.624], [7.15, 6.618, 8.536], [6.222, 2.207, 5.742], [3.566, 4.058, 14.182], [1.538, 7.304, 10.734], [7.487, 4.775, 5.47], [0.604, 3.731, 8.027], [3.409, 4.463, 6.462], [5.507, 8.925, 7.305], [6.265, 3.812, 6.028], [6.454, 3.592, 11.326], [4.141, 6.442, 13.186], [0.049, 7.833, 8.325], [9.337, 3.566, 12.9], [2.859, 7.511, 6.924], [5.929, 7.842, 14.293], [9.984, 9.557, 6.324], [5.61, 10.14, 13.077], [9.77, 0.587, 6.816], [9.043, 3.581, 21.369], [2.05, 8.832, 21.376], [7.294, 10.246, 21.854], [3.794, 1.186, 23.383], [0.279, 4.985, 19.677], [9.915, 1.897, 17.048], [2.091, 4.107, 19.167], [5.545, 2.333, 22.957], [8.222, 8.501, 15.397], [4.005, 4.714, 19.739], [3.799, 8.877, 23.334], [4.244, 8.484, 13.487], [7.312, 5.319, 19.763], [2.047, 6.11, 21.566], [7.296, 6.437, 23.378], [4.267, 1.856, 13.022], [7.295, 4.996, 21.852], [2.046, 3.582, 21.371], [7.346, 5.922, 17.437], [5.548, 3.579, 21.37], [3.795, 10.245, 21.857], [2.262, 8.638, 17.651], [9.045, 8.83, 21.372], [5.567, 5.663, 18.766], [0.297, 6.436, 23.38], [5.544, 0.859, 21.568], [7.296, 1.187, 23.378], [7.158, 5.502, 14.916], [6.817, 7.347, 16.072], [2.358, 6.174, 15.199], [9.044, 2.334, 22.954], [3.797, 3.628, 23.328], [2.448, 5.565, 17.746], [2.048, 7.581, 22.958], [2.046, 0.86, 21.568], [0.295, 1.188, 23.381], [3.797, 6.435, 23.379], [4.563, 7.407, 18.926], [9.076, 0.264, 17.73], [0.696, 3.764, 14.74], [0.296, 10.247, 21.856], [3.796, 4.996, 21.852], [9.095, 9.439, 19.243], [7.622, 4.771, 11.312], [5.055, 2.458, 19.38], [1.096, 4.913, 16.346], [5.811, 3.677, 17.994], [3.403, 8.676, 15.179], [5.047, 5.973, 16.71], [5.546, 7.582, 22.954], [2.046, 2.333, 22.956], [0.295, 8.878, 23.332], [3.584, 7.378, 16.923], [0.819, 0.872, 16.245], [7.222, 9.894, 19.764], [9.046, 0.857, 21.566], [9.082, 5.584, 18.641], [5.544, 8.83, 21.369], [5.42, 9.37, 19.058], [5.523, 8.684, 17.046], [5.546, 6.108, 21.564], [8.655, 3.682, 17.542], [7.293, 8.879, 23.328], [9.159, 7.624, 18.601], [7.296, 3.63, 23.33], [3.201, 2.397, 18.849], [0.293, 3.629, 23.327], [0.295, 4.997, 21.853], [9.046, 7.582, 22.957], [9.046, 6.109, 21.566], [0.381, 10.058, 19.755], [7.063, 4.076, 16.36], [8.993, 2.403, 15.26], [3.506, 8.575, 10.051], [0.16, 8.846, 16.017], [3.73, 10.079, 19.75], [9.545, 7.858, 12.267], [5.481, 0.864, 18.379], [8.116, 0.648, 11.254], [0.957, 3.313, 17.612], [6.204, 6.059, 13.338], [2.055, 9.125, 19.478], [3.27, 0.713, 16.737], [7.301, 9.349, 13.878], [10.107, 5.954, 16.82], [5.751, 2.883, 15.143], [5.198, 8.025, 11.054], [0.223, 9.187, 13.196]]}, "run_times": ["melt and quench of 2 cells with the learned potential PET-MAD, 64 runs (160 atoms): 1,922 to 4,741 s each on 4 vCPUs (AMD EPYC, Intel Xeon).", "r²SCAN relaxation, 128 runs (160 atoms): 96 to 1,049 s each on 16 vCPUs (AMD EPYC, Intel Xeon).", "HSE06 single point, 4 runs (160 atoms): 416 to 700 s each on 16 vCPUs (AMD EPYC, Intel Xeon)."]}